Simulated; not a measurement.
{"formula": "MgHgSe2", "space_group": "P1", "property": "refractive index and optical absorption", "method": {"name": "r²SCAN+rVV10 by independent particles, moved to HSE06's gap, without excitons, local fields, phonons or spin–orbit coupling", "program": "dft", "known_error": "In our tests on 54 crystals with direct gaps over 1.2 eV, it missed the refractive index measured below the gap by 3% on average, while Abbe numbers were about a quarter too high, and absorption near the edge was often only half the measured."}, "notes": ["If p, d or f levels of Hg form a band edge, spin–orbit coupling mixes them, which can shrink the spread between polarisations.", "The onsets share the error of HSE06's gap. In our tests on 150 semiconductors to which it gave 1 to 4 eV, HSE06 missed the measured gap by 0.3 eV on average, and was up to about 1 eV too narrow in ionic ones.", "The remaining notes are on the crystal's structure and ground state.", "The gap in r²SCAN+rVV10 is typically 20 to 30% too narrow, by our tests."], "caution": "Some of these results are doubtful; see the notes after them.", "structure": {"cell": {"a": 4.01, "b": 6.651, "c": 8.079, "alpha": 89.31, "beta": 77.07, "gamma": 87.2}, "sites": [["Mg", "1a", 0, 0, 0], ["Mg", "1a", 0.3419, 0.4776, 0.3008], ["Hg", "1a", 0.7243, 0.5425, 0.8002], ["Hg", "1a", 0.8851, 0.0084, 0.5221], ["Se", "1a", 0.2392, 0.6873, 0.576], ["Se", "1a", 0.4834, 0.7513, 0.0763], ["Se", "1a", 0.5816, 0.1691, 0.8182], ["Se", "1a", 0.8788, 0.2402, 0.2658]], "relaxed_in": "r²SCAN+rVV10", "starting_structure": "a calculated one from the Alexandria database"}, "values": {"refractive_index_at_long_wavelengths": 2.61, "electronic_permittivity": 6.8, "refractive_index_at_589_nm": 3.0, "refractive_index_at_589_nm_by_polarisation": {"at 21° from a": 2.72, "at 44° from c": 3.04, "at 31° from b": 3.22}, "birefringence_at_long_wavelengths": 0.393, "birefringence_at_589_nm": 0.506, "abbe_number": null, "onset_of_direct_absorption_at_1_per_μm_eV": 1.82, "onset_above_band_gap_eV": 0.07, "onset_of_direct_absorption_at_10_per_μm_eV": 2.68, "direct_absorption_at_589_nm_per_μm": 4.3, "efficiency_of_an_ideal_solar_cell_0.5_μm_thick_by_direct_absorption_percent": 25.6}, "ground_state": {"method": "r²SCAN+rVV10", "program": "dft", "energy_above_hull_meV_per_atom": 69, "magnetic_order": "none"}, "notes_on_the_results": {"notes": ["Every transition is moved up by 0.42 eV, which makes the least direct gap 1.75 eV, as in HSE06. That is also its band gap.", "The transition across r²SCAN+rVV10's least direct gap, at Γ, is allowed: its Kane energy 2|p|²/m is 2.64 eV, as a mean over polarisations. Another strong transition lies only 0.07 eV higher, and isn't counted.", "Some polarisation reaches 1 per μm at 1.77 eV, and at 2.04 eV all of them do, a spread of 0.27 eV. The first polarisation lies at 39° from c and the last at 33° from a, 88° apart.", "Up to 9 eV, the mean ε₂, smoothed by 0.1 eV, has peaks of 7.8 at 3.8 eV and 7.1 at 7.1 eV.", "Light of 589 nm lies above the direct gap, so the index there is the real part of a complex one, which we haven't tested and which can change fast with the wavelength. The mean index rises by 0.1109 from 656 to 486 nm, for an Abbe number of 18.0, which doesn't count, since the crystal absorbs at or near those wavelengths.", "Sunlight (AM1.5G) offers 21.0 mA/cm² above the band gap of 1.75 eV, of which a film 500 nm thick on a mirror, with no reflection at its front, absorbs 19.2. With only the radiative loss of a perfect absorber with that gap, a film's efficiency would be 25.6%.", "Spin–orbit coupling, which is left out, narrows the least direct gap by 0.07 eV, and may move the onsets by as much.", "The remaining notes are on the crystal's structure and ground state.", "Another structure of this formula, one from Alexandria in space group Pmn2_1, lies 34 meV per atom below the crystal."]}, "run_times": {"this_property": ["HSE06 single point with band energies (8 atoms, 72 k-points, bands at 4 k-points): 32 s on 16 vCPUs (AMD EPYC).", "r²SCAN+rVV10 single point with independent-particle optics (8 atoms, 84 k-points, 101 bands, k·p interpolation between the k-points): 59 s on 4 vCPUs (AMD EPYC).", "r²SCAN+rVV10 single point with independent-particle optics (8 atoms, 84 k-points, 1 k-point for the optics, 13 empty bands): 44 s on 4 vCPUs (AMD EPYC).", "Together these used 15 vCPU-minutes."]}}